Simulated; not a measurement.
{"formula": "Pb(IO3)2", "space_group": "Pbcn", "property": "effective masses", "method": {"name": "r²SCAN+rVV10 without spin–orbit coupling or phonons, as the bare bands' conductivity masses, averaged over each edge's carriers at 300 K", "program": "The DFT code and BoltzTraP2 26.3.1", "known_error": "In our tests against HSE06 with spin–orbit coupling, r²SCAN's mean masses were 8% off for the electrons of 12 semiconductors and 13% off for the holes of nine, which were mostly too light."}, "notes": ["A carrier's mass is the harmonic mean over directions.", "The distance to the next band is the least at one k-point, among the states within 0.1 eV of the edge.", "Spin–orbit coupling on its heavy atoms can change the masses markedly.", "Coordinates of k are in the reciprocal axes of the conventional cell.", "The remaining notes are on the crystal's structure and ground state.", "The gap in r²SCAN+rVV10 is typically 20 to 30% too narrow, by our tests.", "With spin–orbit coupling a gap in r²SCAN+rVV10 is usually too narrow, so it needn't be nearer the real one than the gap without."], "caution": "Some of these results are doubtful; see the notes after them.", "structure": {"cell": {"a": 16.692, "b": 5.52, "c": 6.013}, "sites": [["Pb", "4c", 0, 0.2464, 0.25], ["I", "8d", 0.1625, 0.2445, 0.7028], ["O", "8d", 0.0695, 0.1024, 0.6037], ["O", "8d", 0.113, 0.4057, 0.9312], ["O", "8d", 0.2087, 0.0059, 0.3538]], "relaxed_in": "r²SCAN+rVV10", "starting_structure": "a calculated one from the Materials Project"}, "values": {"electron_mass_mₑ": 0.57, "electron_masses_by_direction_mₑ": {"along c": 0.37, "along b": 0.58, "along a": 1.2}, "electron_density_of_states_mass_mₑ": 0.62, "effective_density_of_conduction_states_at_300_K_per_cm3": 1.2e+19, "conduction_bottom_at": "Γ", "distance_to_the_next_conduction_band_eV": 0.03, "hole_mass_mₑ": 2.5, "hole_masses_by_direction_mₑ": {"along c": 1.4, "along b": 3.1, "along a": 5.7}, "hole_density_of_states_mass_mₑ": 4.9, "effective_density_of_valence_states_at_300_K_per_cm3": 2.7e+20, "valence_top_at": "near k = (0, 0.46, 0)", "distance_to_the_next_valence_band_eV": 0.0}, "ground_state": {"method": "r²SCAN+rVV10", "program": "dft", "energy_above_hull_meV_per_atom": 0, "magnetic_order": "none"}, "notes_on_the_results": {"notes": ["HSE06 puts the valence top near k = (0, 0, 0.33), so the holes' masses may differ from these.", "The remaining notes are on the crystal's structure and ground state.", "The ground state's band edges weren't searched for again with spin–orbit coupling, so its gap with that may be too wide."]}, "run_times": {"this_property": ["r²SCAN+rVV10 single point with band energies, 6 runs (36 atoms, 18 k-points): from 16 s (bands at 27 k-points) to 1.9 min (bands at 320 k-points) on 16 vCPUs (AMD EPYC), summing to 6.6 min.", "r²SCAN+rVV10 single point with band energies (36 atoms, 18 k-points, bands at 1 k-point): 18 s on 4 vCPUs (AMD EPYC).", "BoltzTraP2, band interpolation and Boltzmann transport (36 atoms, 10 bands, 552 irreducible k-points): 8 s on 4 vCPUs (Intel Xeon).", "Together these used 1.8 vCPU-hours."]}}